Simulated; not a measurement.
{"formula": "Na2Al(OH)4Cl", "space_group": "P4/nmm", "property": "Seebeck coefficient against doping and temperature", "of": {"carriers": "holes"}, "method": {"name": "Boltzmann equation at a constant relaxation time, on HSE06's bands with spin–orbit coupling, as our own script fitted them to its levels and r²SCAN's", "program": "The DFT code and BoltzTraP2 26.3.1", "known_error": "In our only tests with gaps over 1 eV in r²SCAN, on three oxides and TiCoSb, whose gaps reach 2.2 eV, it fell short of all 14 measured coefficients, typically by a third."}, "notes": ["BoltzTraP2 interpolated the bands from 80 k-points that symmetry leaves distinct, and misses further points near the edges by about 1 meV.", "Each mass is that of one parabolic band with as many holes and the same conductivity or Seebeck coefficient.", "The values without an axis are for grains of all orientations side by side.", "While one sign of carrier conducts, the coefficient depends on how the relaxation time changes with energy, and not on its length. The second set of values has scattering in proportion to the density of states, which in doped crystals missed measurements by more, nearly always falling short, and sometimes had the wrong sign.", "Doping only moves the Fermi level in the static crystal's bands, which is crude at 10²¹ per cm³. Phonon drag and polarons are left out, and whether the crystal can be so doped or so heated isn't calculated.", "The remaining notes are on the crystal's structure and ground state.", "The gap in r²SCAN is typically 20 to 30% too narrow, by our tests."], "caution": "Some of these results are doubtful; see the notes after them.", "values": {"net_doping_per_cm3": [1e+18, 1e+19, 1e+20, 1e+21], "seebeck_coefficient_microvolt_per_K": {"300 K": [696, 498, 301, 119], "600 K": [766, 568, 370, 175], "900 K": [815, 617, 419, 224]}, "seebeck_coefficient_with_scattering_by_density_of_states_microvolt_per_K": {"300 K": [650, 452, 259, 98], "600 K": [731, 532, 335, 141], "900 K": [777, 578, 380, 183]}, "seebeck_coefficient_by_axis_microvolt_per_K": {"a": {"300 K": [698, 500, 303, 120], "600 K": [764, 565, 367, 171], "900 K": [808, 610, 412, 215]}, "c": {"300 K": [663, 465, 269, 109], "600 K": [803, 605, 410, 238], "900 K": [901, 703, 506, 318]}}, "conductivity_over_relaxation_time_1e18_per_ohm_m_s": {"300 K": [0.0071, 0.071, 0.7, 6.6], "600 K": [0.0054, 0.054, 0.53, 4.8], "900 K": [0.0035, 0.035, 0.34, 3.1]}, "conductivity_over_relaxation_time_by_axis_1e18_per_ohm_m_s": {"a": {"300 K": [0.0099, 0.099, 0.99, 9.4], "600 K": [0.0076, 0.076, 0.75, 6.8], "900 K": [0.0048, 0.048, 0.48, 4.3]}, "c": {"300 K": [0.0013, 0.013, 0.12, 0.88], "600 K": [0.00093, 0.0093, 0.092, 0.85], "900 K": [0.00082, 0.0082, 0.081, 0.79]}}, "fermi_level_below_the_valence_band_top_eV": {"300 K": [-0.15, -0.09, -0.02, 0.06], "600 K": [-0.35, -0.23, -0.11, 0.02], "900 K": [-0.59, -0.41, -0.23, -0.05]}, "conductivity_mass_in_electron_masses": {"300 K": [4.0, 4.0, 4.0, 4.3], "600 K": [5.2, 5.2, 5.3, 5.9], "900 K": [8.1, 8.1, 8.2, 9.0]}, "seebeck_mass_in_electron_masses": {"300 K": [4.8, 4.8, 4.8, 4.5], "600 K": [4.1, 4.1, 4.1, 3.8], "900 K": [4.0, 4.0, 4.0, 3.9]}, "highest_power_factor_over_relaxation_time_1e10_W_per_m_K2_s": {"300 K": 10, "600 K": 15, "900 K": 16}, "doping_at_that_power_factor_per_cm3": {"300 K": 6e+20, "600 K": 9e+20, "900 K": 1e+21}, "seebeck_coefficient_at_that_power_factor_microvolt_per_K": {"300 K": 156, "600 K": 187, "900 K": 224}, "gap_of_these_bands_eV": 6.48}, "structure": {"origin_choice": 2, "cell": {"a": 7.509, "c": 4.999}, "sites": [["Na", "4d", 0, 0, 0], ["Al", "2b", 0.75, 0.25, 0.5], ["O", "8i", 0.25, 0.5641, 0.2836], ["H", "8i", 0.25, 0.0424, 0.3926], ["Cl", "2c", 0.25, 0.25, 0.7355]], "relaxed_in": "r²SCAN", "starting_structure": "a calculated one from the Materials Project"}, "ground_state": {"method": "r²SCAN", "program": "dft", "energy_above_hull_meV_per_atom": 6, "magnetic_order": "none"}, "notes_on_the_results": {"notes": ["The bands are r²SCAN's, corrected by a fit to HSE06's own levels at 49 k-points. Near the edges the fit misses a point that is left out of it by about 18 meV, on average.", "The bands have a gap of 6.48 eV, against a gap of 5.36 eV in r²SCAN with spin–orbit coupling.", "Within 0.3 eV of their top, the valence bands have maxima at Γ (one valley), at X (2 valleys, 0.27 eV lower), at Z (one valley, 0.28 eV lower) and at M (one valley, 0.29 eV lower). Near the valence band's top the fit misses one of HSE06's own levels by 40 meV, so a valley there may be only the fit's, and the holes' masses and coefficients may be well off. Valleys with a barrier of under 15 meV between them count as one.", "The highest power factor is sought among the dopings of 10¹⁷ to 10²¹ per cm³ that give the coefficient the carriers' own sign, and leave the Fermi level within 0.5 eV of the gap. At 900 K it is still rising at one of those limits."]}, "run_times": {"this_property": ["r²SCAN+SOC single point with band energies, 4 runs (24 atoms, 45 k-points): from 8 s (bands at 7 k-points) to 29 s (bands at 72 k-points) on 16 vCPUs (AMD EPYC), summing to 64 s.", "Gaussian-process model of a hybrid's correction to the bands, 4 runs: 1 to 2 s each on 4 vCPUs (AMD EPYC), summing to 5 s.", "HSE06+SOC single point with band energies, 3 runs (24 atoms, 16 k-points, light settings): from 76 s (bands at 12 k-points) to 1.9 min (bands at 18 k-points) on 16 vCPUs (AMD EPYC), summing to 4.7 min.", "BoltzTraP2, band interpolation and Boltzmann transport (24 atoms, 16 bands, 80 irreducible k-points): 5 s on 4 vCPUs (AMD EPYC).", "BoltzTraP2, band interpolation and search for valleys (24 atoms, 16 bands, 80 irreducible k-points): 2 s on 4 vCPUs (AMD EPYC).", "Together these used 93 vCPU-minutes."]}}